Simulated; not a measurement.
{"formula": "ScTiTaO6", "space_group": "P4_2nm", "property": "refractive index and optical absorption", "method": {"name": "r²SCAN by independent particles, moved to HSE06's gap, without excitons, local fields, phonons or spin–orbit coupling", "program": "dft", "known_error": "In our tests on 54 crystals with direct gaps over 1.2 eV, it missed the refractive index measured below the gap by 3% on average, while Abbe numbers were about a quarter too high, and absorption near the edge was often only half the measured."}, "notes": ["The onsets share the error of HSE06's gap. In our tests on 25 oxides of early transition metals to which it gave 2 to 4 eV, HSE06 missed the measured gap, mostly an edge of absorption, by 0.4 eV on average, and was usually too wide.", "The remaining notes are on the crystal's structure and ground state.", "The gap in r²SCAN is typically 20 to 30% too narrow, by our tests."], "structure": {"cell": {"a": 4.706, "c": 9.213}, "sites": [["Sc", "2a", 0, 0, 0], ["Ti", "2a", 0, 0, 0.3316], ["Ta", "2a", 0, 0, 0.666], ["O", "4c", 0.1869, 0.1869, 0.4964], ["O", "4c", 0.1999, 0.1999, 0.175], ["O", "4c", 0.2024, 0.2024, 0.8216]], "relaxed_in": "r²SCAN", "starting_structure": "a calculated one from the Alexandria database"}, "values": {"refractive_index_at_long_wavelengths": 2.22, "electronic_permittivity": 4.91, "refractive_index_at_589_nm": 2.29, "refractive_index_at_589_nm_by_polarisation": {"across c": 2.25, "along c": 2.37}, "birefringence_at_long_wavelengths": 0.114, "birefringence_at_589_nm": 0.118, "abbe_number": 23, "onset_of_direct_absorption_at_1_per_μm_eV": 4.41, "onset_above_band_gap_eV": 0.48, "onset_of_direct_absorption_at_10_per_μm_eV": 4.52, "direct_absorption_at_589_nm_per_μm": 0, "efficiency_of_an_ideal_solar_cell_0.5_μm_thick_by_direct_absorption_percent": 0.0}, "ground_state": {"method": "r²SCAN", "program": "dft", "energy_above_hull_meV_per_atom": 28, "magnetic_order": "none"}, "notes_on_the_results": {"notes": ["Every transition is moved up by 1.17 eV, which makes the least direct gap 4.02 eV, as in HSE06. The band gap in HSE06 is 3.93 eV, and without phonons nothing is absorbed between the two.", "The transition across r²SCAN's least direct gap, at Γ, is forbidden or nearly so: its Kane energy 2|p|²/m is under 0.01 eV. The first transition at that point whose mean Kane energy is 1 eV or more lies 0.97 eV higher.", "Direct absorption that is under 1 per μm, but can still matter in a thick piece, begins at the least direct gap of 4.02 eV.", "The polarisations' onsets lie close together: their spread, from where one reaches 1 per μm to where all do, is 0.05 eV.", "Up to 11 eV, the mean ε₂, smoothed, has peaks of 7.5 at 5.3 eV, 6.6 at 6.9 eV and 5.0 at 9.8 eV."]}, "run_times": {"this_property": ["HSE06 single point with band energies (18 atoms, 75 k-points, bands at 7 k-points): 37 s on 16 vCPUs (AMD EPYC).", "r²SCAN single point with independent-particle optics, 2 runs (18 atoms, 72 k-points): 27 s (1 k-point for the optics, 57 empty bands) and 4.3 min (78 empty bands) on 4 vCPUs (AMD EPYC).", "Together these used 29 vCPU-minutes."]}}